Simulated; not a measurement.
{"material": "bilayer TaCo₂Te₂", "family": "van der Waals bilayers", "design": {"layer": "TaCo2Te2"}, "joint": "bilayer TaCo₂Te₂", "method": "Two layers in vacuum, at 0 K, with their atoms and lattice relaxed in r²SCAN+rVV10 (PAW, 500 eV, and 700 eV for the lattice). They are also pressed up to 1.2 Å closer and relaxed again, and the lower minimum is kept. Stiffnesses are those between the layers' centres of mass, with each plane of atoms free to move as a whole, and that for shear is the mean of two directions. The parted layers keep the joint's lattice. Where a crystal has two unlike gaps that alternate, only one is calculated. What is given for one layer is the bottom one's, and the top one may differ. A gap under 0.05 eV is given as 0. None is given unless r²SCAN+rVV10's runs agree in each atom's moment and in the direct gap at the zone's centre, and HSE06 keeps the atoms' spins. The starting order of the spins was picked from collinear starts in one layer, in its own cell, by single points in r²SCAN+rVV10. It needn't be the lowest, or the real crystal's. Another order replaces parallel spins, and a larger cell the layer's own, only if it is over 10 meV lower for each magnetic atom. No other spin state of the atoms, noncollinear order, order between the layers, stacking or charge-density wave is sought. The band gaps weren't checked against measurements.", "check_against_measurements": {"summary": "Against the shear modes of few-layer graphene, hBN and 18 stacks of chalcogenides, measured by Raman scattering or pump and probe, the mean shear stiffness was 38% off in a change between two of them, and it met the check's bar only without Bi₂Te₃ (Zhao et al., 2014), which had been set aside beforehand. It was too low in every case, and by 26 to 62% in the tellurides, among them MnBi₂Te₄ (Bartram et al., 2022), the only magnet or ternary, and one crystal's softer direction was threefold off (Froehlicher et al., 2017). Against breathing modes the normal stiffness was too low in 17 of 20 crystals, and most of its error is from Bi₂Te₃ and MnBi₂Te₄, whose measurements others contradict. The gap was 0.15 Å wider on average than 26 bulk crystals' (Crystallography Open Database), or 0.08 Å without the four whose outermost atoms are pnictogens. The work of separation missed its bar, and at 0.19 J/m² off in a change did no better than predicting none.", "properties": {"shear stiffness": {"bar": "met", "least_change_taken_as_resolved": "40%"}, "normal stiffness": {"bar": "missed, with an error in a change of 76% on all 20 crystals, against a bar of 28%, and 104% for predicting no change", "least_change_taken_as_resolved": "80%"}, "gap between the layers": {"bar": "missed, with an error in a change of 0.33 Å, against a bar of 0.15, and 0.64 for predicting no change", "least_change_taken_as_resolved": "0.35 Å"}}, "failed": {"work of separation": "an error in a change of 0.19 J/m², against a bar of 0.10 and 0.19 for predicting no change"}}, "start": "The layers began as they lie in a library's structure of the crystal, which a learned potential had relaxed, or had left as listed if it hardly moved it. That was made from a like crystal's by replacing an element, and needn't be the measured one. Their gap began at 3.61 Å. Once relaxed, they were pressed 1.2 Å closer and relaxed again, which led to the same energy, within 0.002 J/m².", "spins": "Each layer of the joint began with 2 of its 4 magnetic atoms reversed. In the relaxed bilayer the magnetic atoms' moments, by Hirshfeld's division, have sizes of 1.12 to 1.13 μB on Co. The cell's net moment is 0.08 μB.", "k_mesh": [17, 8], "values": {"normal_stiffness_GPa_per_nm": 54.2, "breathing_mode_per_cm": 19.0, "breathing_mode_share_of_rigid_motion": 1.0, "shear_stiffness_GPa_per_nm": 13.5, "shear_modes_per_cm": [8.1, 10.7], "gap_between_outermost_nuclei_angstrom": 3.538, "nearest_atoms": "Te–Te", "nearest_distance_angstrom": 4.11, "work_of_separation_J_per_m2": 0.377, "rigid_pull_angstrom_and_J_per_m2": [[-0.36, 0.0516], [-0.18, 0.011], [0.0, 0.0], [0.18, 0.008], [0.36, 0.0275], [0.54, 0.0529], [0.72, 0.0809], [0.9, 0.109], [1.08, 0.1359]], "one_layer_as_it_lies_in_the_joint": {"method": "r²SCAN+rVV10 without spin–orbit coupling", "band_gap_eV": 0}, "bilayer": {"method": "r²SCAN+rVV10 without spin–orbit coupling", "band_gap_eV": 0}}, "structure_before_relaxing": {"lattice_angstrom": [[3.3727, 0.0, 0.0], [0.0, 6.5958, 0.0], [0.0, 0.0, 29.16]], "symbols": ["Co", "Ta", "Co", "Te", "Ta", "Co", "Te", "Co", "Te", "Te", "Co", "Te", "Ta", "Co", "Te", "Ta", "Co", "Co", "Te", "Te"], "positions_angstrom": [[0.843, 1.428, 11.222], [2.53, 2.703, 9.686], [0.843, 0.68, 8.837], [0.843, 6.001, 12.774], [2.53, 6.001, 10.372], [0.843, 3.978, 11.221], [2.53, 2.703, 12.678], [0.843, 4.726, 8.836], [0.843, 2.703, 7.284], [2.53, 6.0, 7.38], [2.53, 5.167, 17.938], [2.53, 0.595, 16.386], [0.843, 0.595, 18.788], [2.53, 2.618, 17.939], [0.843, 3.893, 16.482], [0.843, 3.893, 19.474], [2.53, 5.916, 20.323], [2.53, 1.869, 20.324], [0.843, 0.595, 21.78], [2.53, 3.893, 21.876]], "layer": [0, 0, 0, 0, 0, 0, 0, 0, 0, 0, 1, 1, 1, 1, 1, 1, 1, 1, 1, 1], "starting_moments_muB": [2.0, 0.0, -2.0, 0.0, 0.0, 2.0, 0.0, -2.0, 0.0, 0.0, 2.0, 0.0, 0.0, 2.0, 0.0, 0.0, -2.0, -2.0, 0.0, 0.0]}, "structure": {"lattice_angstrom": [[3.2512, 0.0, 0.0], [0.0, 6.6958, 0.0], [0.0, 0.0, 29.16]], "symbols": ["Co", "Ta", "Co", "Te", "Ta", "Co", "Te", "Co", "Te", "Te", "Co", "Te", "Ta", "Co", "Te", "Ta", "Co", "Co", "Te", "Te"], "positions_angstrom": [[0.813, 1.387, 11.261], [2.438, 2.683, 9.691], [0.813, 0.633, 8.865], [0.813, 6.028, 12.811], [2.438, 6.031, 10.432], [0.813, 3.981, 11.257], [2.438, 2.688, 12.775], [0.813, 4.735, 8.864], [0.813, 2.684, 7.309], [2.438, 6.032, 7.348], [2.438, 5.309, 17.899], [2.438, 0.668, 16.349], [0.813, 0.664, 18.728], [2.438, 2.715, 17.903], [0.813, 4.008, 16.385], [0.813, 4.013, 19.469], [2.438, 6.063, 20.295], [2.438, 1.961, 20.296], [0.813, 0.663, 21.812], [2.438, 4.012, 21.851]], "layer": [0, 0, 0, 0, 0, 0, 0, 0, 0, 0, 1, 1, 1, 1, 1, 1, 1, 1, 1, 1], "moments_muB": [1.12, -0.07, -1.13, -0.01, 0.07, 1.12, 0.0, -1.13, 0.0, 0.0, 1.12, -0.01, 0.07, 1.12, 0.0, -0.07, -1.13, -1.13, 0.0, 0.0]}, "run_times": ["r²SCAN+rVV10 relaxation of the lattice in the DFT code, 2 runs (20 atoms): 292 to 990 s each on 32 vCPUs (Intel Xeon).", "r²SCAN+rVV10 relaxation, 3 runs (10 to 20 atoms): 41 to 65 s each on 32 vCPUs (AMD EPYC, Intel Xeon).", "r²SCAN+rVV10 single points, 77 runs (20 atoms): 27 to 202 s each on 32 vCPUs (AMD EPYC, Intel Xeon).", "r²SCAN+rVV10 band edges (10 atoms): 116 s on 16 vCPUs (Intel Xeon).", "r²SCAN+rVV10 band edges (20 atoms): 196 s on 32 vCPUs (Intel Xeon)."]}